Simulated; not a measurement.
{"formula": "Ca3La5", "space_group": "P4/mmm", "property": "magnetic moments under pressure", "method": {"name": "r²SCAN, from cells of slightly less and more volume with the shape and atoms relaxed, at 0 K", "program": "dft", "known_error": "In our tests of r²SCAN on three strongly magnetic metals, the net moment's fall with pressure was within 12% of the measured one in two of them, but three times too small in YFe₂, and in 29 crystals whose d ln m/d ln V was 1 or more, another meta-GGA found no magnetic order in half, and typically differed by a factor of two in the rest."}, "notes": ["The remaining notes are on the crystal's structure and ground state.", "r²SCAN can give a metal moments that are too large, or that the real one lacks, and can choose the wrong order."], "caution": "Some of these results are doubtful; see the notes after them.", "values": {"log_moment_slope_with_log_volume": 2.06, "hydrostatic_bulk_modulus_GPa": 19.6}, "structure": {"cell": {"a": 3.8, "c": 22.348}, "sites": [["Ca", "1a", 0, 0, 0], ["Ca", "2h", 0.5, 0.5, 0.1316], ["La", "1b", 0, 0, 0.5], ["La", "2g", 0, 0, 0.2666], ["La", "2h", 0.5, 0.5, 0.3817]], "relaxed_in": "r²SCAN", "starting_structure": "a calculated one from the Alexandria database"}, "ground_state": {"method": "r²SCAN", "program": "dft", "energy_above_hull_meV_per_atom": 0, "magnetic_order": "antiferromagnetic"}, "notes_on_the_results": {"notes": ["With 2% less and more volume (steps of 0.02 in ln V), and the shape and atoms relaxed, in the same magnetic order, the pressure changes by +0.40 and −0.38 GPa, which is a bulk modulus of 19.6 GPa. Each 1% of volume changes a by 0.35% and c by 0.30%.", "The integral of the spin density's size, which is 0.60 μB per atom, changes by −4.26% when squeezed and by +3.97% when stretched, so d ln m/d ln V is 2.06.", "Its elastic constants didn't settle whether the structure is mechanically stable, and these results are for it with its symmetry kept.", "The remaining notes are on the crystal's structure and ground state.", "The crystal's relaxation began in space group Cmmm with 8 atoms in the primitive cell, and ended within 0.03 Å of the higher symmetry of space group P4/mmm."]}, "run_times": {"this_property": ["r²SCAN relaxation in a fixed cell, 7 runs (8 atoms, 324 k-points, spin-polarised): from 38 s (1 step) to 2.0 min (3 steps) on 16 vCPUs (AMD EPYC), summing to 8.7 min."]}}